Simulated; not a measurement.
{"formula": "ScIn3", "space_group": "Pm-3m", "property": "plasma frequency and Fermi velocity", "method": {"name": "r²SCAN", "program": "The DFT code and BoltzTraP2 26.3.1", "known_error": "In our tests on 28 metals, its plasma frequencies missed the measured ones by 13% in the median and were mostly too high, most of all in the magnets Fe and FeSn, at 1.7 and 2.6 times the measured."}, "notes": ["BoltzTraP2 interpolated the bands from 570 irreducible k-points. The sums over the Fermi surface are at 300 K, without spin–orbit coupling. The plasma frequency is Drude's, unscreened. All electrons are taken to have one mean free path λ, which isn't calculated. Correlations that make electrons heavier are left out."], "values": {"plasma_frequency_eV": 6.17, "rms_fermi_velocity_1e5_m_per_s": 7.92, "resistivity_times_mean_free_path_1e-16_ohm_m2": 11.4}, "structure": {"cell": {"a": 4.491}, "sites": [["Sc", "1a", 0, 0, 0], ["In", "3c", 0, 0.5, 0.5]], "relaxed_in": "r²SCAN", "starting_structure": "a measured one from the Crystallography Open Database"}, "ground_state": {"method": "r²SCAN", "program": "dft", "energy_above_hull_meV_per_atom": 0, "magnetic_order": "none"}, "run_times": {"this_property": ["r²SCAN single point with band energies, 7 runs (4 atoms, 500 k-points): from 4 s (bands at 44 k-points) to 14 s (bands at 570 k-points) on 4 vCPUs (AMD EPYC), summing to 52 s.", "BoltzTraP2, band interpolation and Boltzmann transport, 4 runs (4 atoms, 3 bands): from 9 s (44 irreducible k-points) to 16 s (570 irreducible k-points) on 4 vCPUs (Intel Xeon), summing to 47 s.", "Together these used 6.6 vCPU-minutes."]}}